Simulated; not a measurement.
{"formula": "CdInPSe", "space_group": "R3m", "property": "point defect", "of": {"defect": "Cd vacancy"}, "method": {"name": "HSE06 supercell at one k-point, with the atoms held where r²SCAN+rVV10 left them after a search in PBEsol, and corrected for its size", "program": "VASP 6.6.1, with our DFT code for the band gap and the permittivities, and pydefect 0.10.1 for the correction", "known_error": "This sort of defect wasn't checked systematically, but donors' levels deeper than 0.1 eV were 0.3 eV from measured ones on average, and anion vacancies' 0.5 eV; it binds localised holes less deeply than our study in r²SCAN, by up to 2 eV in the widest gaps."}, "notes": ["Charges from +2 to −2 were calculated, in a supercell of 48 atoms whose images lie 11.2 Å apart. There, at one mean-value k-point, away from Γ, VASP relaxed 23 defect structures with PBEsol, and then, with r²SCAN+rVV10, the best at each charge that the defect held. A relaxation stops, often at its first step in the second functional, once it is predicted to gain under 4 meV more in the first or 8 meV in the second, and that gain is counted. One that runs out of steps may have up to 50 meV left. The size correction (after Kumagai and Oba) uses a static permittivity of 11.3 to 11.4 by axis.", "Only the nearest neighbours are listed, so longer bonds may be left out."], "caution": "Some of these results are doubtful; see the notes after them.", "structure": {"cell": {"a": 4.211, "c": 20.953}, "sites": [["Cd", "3a", 0, 0, 0], ["In", "3a", 0, 0, 0.4903], ["P", "3a", 0, 0, 0.1207], ["Se", "3a", 0, 0, 0.6165]], "relaxed_in": "r²SCAN+rVV10", "starting_structure": "a calculated one, made by putting other elements into a structure from the Materials Project or the Crystallography Open Database and relaxing it with the learned potential PET-OMat"}, "values": {"host_band_gap_eV": 1.36, "stable_charges": [2, -1, -2], "further_charges_may_be_stable": true, "transition_levels": [{"charges": "+2/-1", "above_valence_band_eV": null, "below_conduction_band_eV": null}, {"charges": "-1/-2", "above_valence_band_eV": 0.9, "below_conduction_band_eV": 0.47}]}, "ground_state": {"method": "r²SCAN+rVV10", "program": "our DFT code", "energy_above_hull_meV_per_atom": 18, "magnetic_order": "none"}, "notes_on_the_results": {"notes": ["VASP then ran HSE06 on five of the defect's structures and on the perfect cell, with the atoms held. Those are the states that were stable in r²SCAN or might become so, and the hybrid hasn't tested any other charge. The valence-band top is the perfect cell's highest level, moved by r²SCAN's step from its k-point to the true top, and the gap of 1.4 eV is HSE06's by our DFT code.", "A hybrid can put a charge's structures and spins in another order than r²SCAN+rVV10 does, and tends to favour bonds between anions. So any other one that r²SCAN+rVV10 had relaxed was to be repeated too, if by r²SCAN+rVV10's differences of energy it would come within 0.2 eV of being stable in HSE06, or within 0.8 eV where it has more such bonds than r²SCAN+rVV10's choice. That added one run, at a charge of +2, but that changes none of the stable states.", "As the Fermi level rises through the gap, the defect's charge goes from +2 to −1, then −2. (−1/−2) lies 0.90 eV above the valence-band top and 0.47 eV below the conduction-band bottom.", "At a charge of −2, its nearest P (at first 2.53 Å away) moves about 0.25 Å inwards, and its 3 nearest Se (at first 2.65 Å away) move about 0.25 Å inwards. At a charge of −1, with one unpaired electron and 69% of the atoms' spin on one P, its nearest P (at first 2.53 Å away) moves about 0.2 Å outwards, and its 3 nearest Se (at first 2.65 Å away) move about 0.3 Å inwards. At a charge of +2, one Se atom nearby moves 2.3 Å, into the empty site, and then has 1 P at 2.31 Å and 1 Se at 2.44 Å.", "With self-interaction taken out, the study in r²SCAN traps a hole 0.93 eV from the valence-band top, at a charge of −1. Methods can differ by half an eV or more on such a carrier, even on one structure.", "At a charge of 0 or above, the vacancy's holes can bond the anions around it in many ways. So further starting structures brought those anions together, or moved one towards the empty site. The most promising new structures, if any, were also relaxed in r²SCAN+rVV10, and count where it finds them clearly lower. A still lower one isn't ruled out. That near the valence-band top, and at so high a charge, (+2/−1) may not lie in the gap at all, given the error of the correction for the cell's size.", "Separate calculations, on this crystal or similar ones, suggest that, at a charge of +2 or +1, the vacancy may have a lower structure than this search found. So the values that this is estimated to change most aren't given, and others may be off by some tenths of an eV. The other values and notes are for the structures that were found, which may persist behind a barrier that wasn't calculated.", "The remaining notes are on the crystal's structure and ground state.", "At its size, the gap in r²SCAN+rVV10 is typically 20 to 40% too narrow, by our tests, and can be under half the real one."]}, "run_times": {"this_property": ["Our DFT code, r²SCAN single point, 2 runs (4 atoms): 6 s (108 k-points) and 8 s (392 k-points) on 4 vCPUs (AMD EPYC).", "Our DFT code, r²SCAN single point with band energies, 5 runs (4 atoms): from 7 s (242 k-points, bands at 12 k-points) to 17 s (242 k-points, bands at 150 k-points) on 4 vCPUs (AMD EPYC), summing to 50 s.", "Our DFT code, HSE06 single point with band energies (4 atoms, 196 k-points, bands at 1 k-point): 36 s on 16 vCPUs (AMD EPYC).", "Our DFT code, r²SCAN DFPT Γ-point phonons, permittivity and Born charges with their ground state (4 atoms, 242 k-points, 1,323-point k-mesh for the density and further k-points of its own for the field's response): 41 s on 16 vCPUs (AMD EPYC).", "pydefect, finite-size charge corrections, 32 runs: 2 to 4 s each on 4 vCPUs, summing to 80 s.", "Its runs, timed or not, include those on the perfect crystal, and the semilocal search for the defect's structures."]}}